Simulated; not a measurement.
{"formula": "Ca2Y3S6", "space_group": "C2/m", "property": "relaxed structure and formation energy", "method": {"name": "r²SCAN", "program": "dft", "known_error": "On compounds other than oxides and halides in our tests, it missed measured formation enthalpies by 0.06 eV per atom and volumes by 1.6% on average. Its competing phases and elements may have used any of our builds. Put on one zero, their energies agreed within 0.13 meV per atom in nine of ten, but about one magnetic run in fifty ended in another state."}, "notes": ["A learned potential took the relaxation's first steps, and DFT finished it. No distortion of lower symmetry was looked for, except any that an order of spins or orbitals brings, so the crystal may be unstable against one.", "The hull is built from a list of measured and predicted phases of these elements, in the same method. Most of those were relaxed by a learned potential and then loosely by DFT, which in a few left the potential's cell as it was.", "In our tests the cohesive energies of 22 transition metals missed by 0.4 eV per atom on average, and a compound carries its elements' errors in proportion.", "The states at the Fermi level are averaged over about 0.1 eV.", "A label such as Y1 counts that element's sites, in the structure's order.", "The formation energy is relative to fcc Ca, hcp Y (ferromagnetic in r²SCAN, unlike the real metal; the moments lower that metal by about 40 meV per Y atom) and orthorhombic S₈.", "Our list of phases has no other structure of this formula, so none was compared."], "values": {"formation_energy_eV_per_atom": -2.411, "energy_above_hull_meV_per_atom": 4, "cohesive_energy_eV_per_atom": 5.52, "band_gap_eV": 0.0, "states_at_fermi_level_per_eV_per_atom": 0.24, "unenhanced_sommerfeld_coefficient_mJ_per_K2_per_mol_of_atoms": 0.56, "density_g_per_cm3": 3.4, "volume_Å3_per_atom": 23.97, "magnetic_order": "none", "dimensions_of_bonding": 3, "is_polar": false, "nearest_neighbours_Å": {"Y–S": 2.73, "Ca–S": 2.83}, "neighbours": {"Ca": "6 S at 2.83 Å [CaS₆ octahedron, angles 87 to 94°]", "Y1": "6 S (2 at 2.73 and 4 at 2.77 Å) [YS₆ octahedron]", "Y2": "6 S (2 at 2.74, 2 at 2.75 and 2 at 2.77 Å) [YS₆ octahedron]", "S1": "3 Y (1 at 2.73 and 2 at 2.75 Å) and 2 Ca at 2.83 Å", "S2": "3 Y (1 at 2.74 and 2 at 2.77 Å) and 2 Ca at 2.83 Å"}, "shortest_distances_of_other_pairs_Å": {"Y–Y": 3.87, "Ca–Ca": 3.93, "Ca–Y": 3.99}, "lowest_mixture_of_other_formulas": [{"formula": "Y3S4", "space_group": "C2/m", "share_of_atoms": 0.636, "formation_energy_eV_per_atom": -2.388, "structure_is_by_analogy": true}, {"formula": "CaS", "space_group": "Fm-3m", "share_of_atoms": 0.364, "formation_energy_eV_per_atom": -2.461, "structure_is_from": "the Materials Project"}], "energy_above_that_mixture_meV_per_atom": 4}, "structure": {"cell": {"a": 6.828, "b": 11.812, "c": 6.918, "beta": 109.07}, "sites": [["Ca", "4g", 0, 0.1676, 0], ["Y", "2c", 0, 0, 0.5], ["Y", "4h", 0, 0.3364, 0.5], ["S", "4i", 0.2482, 0, 0.2598], ["S", "8j", 0.2423, 0.1697, 0.737]], "relaxed_in": "r²SCAN", "before_relaxation": {"source": "a guess, made by putting other elements into another crystal's structure, and relaxing or resizing it with learned potentials", "space_group": "C2/m", "cell": {"a": 6.837, "b": 11.829, "c": 6.961, "beta": 109.03}, "sites": [["Ca", "4g", 0, 0.1675, 0], ["Y", "2c", 0, 0, 0.5], ["Y", "4h", 0, 0.3366, 0.5], ["S", "4i", 0.2482, 0, 0.2605], ["S", "8j", 0.2423, 0.1696, 0.7363]]}}, "notes_on_the_results": {"notes": ["Through its 6 S, Ca shares edges with 3 Ca and 6 Y, and corners with 6 Y. Through its 6 S, each Y shares edges with 4 Ca and 6 Y, and corners with 4 Ca.", "The relaxed crystal is itself among the listed phases, one built by analogy with a form of Ca₂Y₃Se₆.", "No lower state came from starting with parallel spins."]}, "run_times": {"relaxation_and_ground_state": ["The learned potential PET-MAD, first guess at the structure, which DFT may not use (11 atoms): 10 s on 4 vCPUs (Intel Xeon).", "r²SCAN single point, 2 runs (11 atoms): 10 s (5×5×5 k-mesh, light settings) and 12 s (32 k-points, spin-polarised) on 4 vCPUs (AMD EPYC).", "r²SCAN single point, 3 runs (11 atoms): from 10 s to 12 s (both of those: 5×5×5 k-mesh, spin-polarised, light settings) on 16 vCPUs (AMD EPYC), summing to 33 s.", "r²SCAN relaxation (11 atoms, 160 k-points, 4 steps): 11 s on 16 vCPUs (AMD EPYC).", "r²SCAN single point with band energies (11 atoms, 192 k-points, bands at 222 k-points): 15 s on 16 vCPUs (AMD EPYC).", "Together these used 18 vCPU-minutes."]}}